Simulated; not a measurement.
{"formula": "CoRh2S4", "space_group": "Fd-3m", "property": "vacancy", "of": {"defect": "S vacancy", "charge": 0}, "method": {"name": "r²SCAN supercell, relaxed in a fixed cell", "program": "dft", "known_error": "In 25 pure metals the vacancy's energy was 0.3 eV from the measured one on average and up to 1.1 eV off, and five vacancies other than O's in compounds with a gap were 0.2 to 1.1 eV too low; no alloy or metallic compound was checked, and of magnetic compounds only two oxides, whose O vacancies were 0.3 and 0.9 eV too high."}, "notes": ["It is in an antiferromagnetic supercell of 84 atoms that repeats every 12.0 Å.", "In the compound the chemical potential of S is at most its element's, and wherever it is lower, the vacancy costs less by as much.", "Only the neutral defect was calculated, though in a crystal with a gap a charged one may cost less.", "The remaining notes are on the crystal's structure and ground state.", "r²SCAN's large moments can open a gap in a chalcogenide or pnictide of Fe, Co or Ni that is really a metal, as FeSe is, though a real gap may also be over twice as wide.", "r²SCAN can choose the wrong magnetic order, or give one to a crystal that really has none."], "structure": {"origin_choice": 2, "cell": {"a": 9.822}, "sites": [["Co", "8a", 0.125, 0.125, 0.125], ["Rh", "16d", 0.5, 0.5, 0.5], ["S", "32e", 0.2589, 0.2589, 0.2589]], "relaxed_in": "r²SCAN", "starting_structure": "a calculated one from the Materials Project"}, "values": {"formation_energy_with_its_atom_put_in_its_element_eV": 2.96, "the_same_with_no_atom_moved_eV": 3.2, "element_as": "orthorhombic S₈ (space group Fddd)", "change_of_net_moment_muB": 0.0}, "ground_state": {"method": "r²SCAN", "program": "dft", "energy_above_hull_meV_per_atom": 0, "magnetic_order": "antiferromagnetic"}, "notes_on_the_results": {"notes": ["Relaxing moves the nearest atoms: 1 Co by 0.36 Å outwards; 3 Rh by 0.02 Å inwards.", "The crystal's gap in r²SCAN is 0.47 eV, and the vacancy leaves no level deep in it, and no free electrons or holes. Its filled levels lie in the valence band or near it, so any electrons that it frees lie that low, which doesn't rule out a deep donor.", "A learned potential (PET-OMat) gave DFT its first guess, and found no other low minimum by pushing the atoms around this vacancy. From the undistorted crystal, DFT reached the same energy."]}, "run_times": {"this_property": ["The learned potential PET-OMat, relaxations of a supercell with a vacancy (83 atoms, 1 defect position): 50 s on 16 vCPUs (AMD EPYC).", "r²SCAN relaxation in a fixed cell, 3 runs (8 k-points, spin-polarised): from 2.5 min (83 atoms, 6 steps) to 5.4 min (83 atoms, 9 steps) on 16 vCPUs (Intel Xeon), summing to 10 min.", "r²SCAN single point, 2 runs (14 atoms, spin-polarised): 42 s (48 k-points) and 1.9 min (162 k-points) on 4 vCPUs (Intel Xeon).", "r²SCAN single point, 2 runs (83 atoms, spin-polarised): 2.7 min (8 k-points) and 6.7 min (3×3×3 k-mesh) on 16 vCPUs (Intel Xeon).", "Together these used 5.7 vCPU-hours.", "Its runs, timed or not, include those on the perfect crystal, but not any shared ones behind its element's energy."]}}